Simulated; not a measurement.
{"formula": "InSb", "space_group": "F-43m", "property": "the elastic constants, and the bulk, shear and Young's moduli", "method": {"name": "small strains, starting from the crystal as relaxed in LAK", "program": "VASP 6.6.1", "run_in": "LAK", "as_run": ["VASP strained the relaxed crystal, in LAK."], "in_general": "The cell is strained slightly along each independent direction, its atoms are relaxed, and the elastic constants are read from the stresses, in the ground state's own method and magnetic order. The moduli are Hill's means for a dense polycrystal at 0 K. They say how a perfect crystal gives at first, and nothing of when it yields or breaks. Our DFT code, VASP or ABINIT gives the forces and stresses, and our own scripts fit the constants to them. Outside our DFT code they also relax the atoms, and they correct VASP's stress for its cutoff."}, "notes": ["VASP strained the relaxed crystal, in LAK."], "values": {"bulk_modulus_in_GPa": 37, "shear_modulus_in_GPa": 22, "Young's_modulus_in_GPa": 55}, "structure": {"cell": {"a": 6.712}, "sites": [["In", "4a", 0, 0, 0], ["Sb", "4c", 0.25, 0.25, 0.25]], "relaxed_in": "LAK", "starting_structure": "a measured one from the Crystallography Open Database"}, "notes_on_the_results": {"notes": ["Elastic constants in GPa (atoms relaxed under strains of about 2%): C₁₁ = 56.6, C₁₂ = 27.4, C₄₄ = 29.0.", "A polycrystal, by Hill's mean: bulk modulus 37.1 GPa, shear modulus 22.0 GPa, Young's modulus 55.1 GPa, Poisson's ratio 0.25."]}, "run_times": {"this_calculation": ["The learned potential PET-OMat, finite-difference Hessian to precondition DFT's relaxation, 2 runs (2 atoms): 11 s each on 4 vCPUs (AMD EPYC).", "VASP, LAK relaxation in a fixed cell for the elastic constants, 2 runs (2 atoms, 17×17×17 k-mesh, 3 steps): 11 to 12 min each on 16 vCPUs (AMD EPYC).", "Together these used 6.2 vCPU-hours."]}}